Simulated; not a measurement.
{"formula": "CrO2F2", "space_group": "P2_1/c", "property": "Seebeck coefficient against doping and temperature", "of": {"carriers": "holes"}, "method": {"name": "Boltzmann equation at a constant relaxation time, on HSE06's bands with spin–orbit coupling, as our own script fitted them to its levels and r²SCAN's", "program": "The DFT code and BoltzTraP2 26.3.1", "known_error": "In our only tests with gaps over 1 eV in r²SCAN, on three oxides and TiCoSb, whose gaps reach 2.2 eV, it fell short of all 14 measured coefficients, typically by a third. Our checks add no k-points between the lines that a note describes, so a value can occasionally be off by several times what they show, above all where many bands cross near an edge, as in a supercell."}, "notes": ["Each mass is that of one parabolic band with as many holes and the same conductivity or Seebeck coefficient.", "The values without an axis are for grains of all orientations side by side. In so low a symmetry the axes are the conductivity's principal ones, which are found anew at each doping and temperature.", "While one sign of carrier conducts, the coefficient depends on how the relaxation time changes with energy, and not on its length. The second set of values has scattering in proportion to the density of states, which in doped crystals missed measurements by more, nearly always falling short, and sometimes had the wrong sign.", "Doping only moves the Fermi level in the static crystal's bands, which is crude at 10²¹ per cm³. Phonon drag and polarons are left out, and whether the crystal can be so doped or so heated isn't calculated.", "The remaining notes are on the crystal's structure and ground state.", "In a chromate or an alkali metal's vanadate, the gap in r²SCAN+rVV10 can be too wide, as four were by 15 to 23% in our tests."], "caution": "Some of these results are doubtful; see the notes after them.", "structure": {"cell": {"a": 5.717, "b": 4.853, "c": 8.823, "beta": 93.06}, "sites": [["Cr", "4e", 0.1924, 0.0574, 0.3749], ["O", "4e", 0.305, 0.1755, 0.9409], ["O", "4e", 0.3969, 0.6126, 0.8134], ["F", "4e", 0.0457, 0.1759, 0.2056], ["F", "4e", 0.1527, 0.6398, 0.0474]], "relaxed_in": "r²SCAN+rVV10", "starting_structure": "a measured one from the Crystallography Open Database"}, "values": {"net_doping_per_cm3": [1e+18, 1e+19, 1e+20, 1e+21], "seebeck_coefficient_microvolt_per_K": {"300 K": [827, 629, 430, 230], "600 K": [860, 662, 463, 263], "900 K": [878, 680, 481, 281]}, "seebeck_coefficient_with_scattering_by_density_of_states_microvolt_per_K": {"300 K": [832, 633, 435, 237], "600 K": [878, 680, 481, 282], "900 K": [894, 696, 497, 298]}, "seebeck_coefficient_by_axis_microvolt_per_K": {"best conducting": {"300 K": [832, 634, 435, 235], "600 K": [862, 664, 465, 265], "900 K": [881, 683, 484, 285]}, "second": {"300 K": [814, 615, 417, 218], "600 K": [852, 653, 455, 255], "900 K": [873, 675, 476, 277]}, "third": {"300 K": [838, 639, 440, 239], "600 K": [867, 669, 470, 269], "900 K": [878, 680, 481, 280]}}, "conductivity_over_relaxation_time_1e18_per_ohm_m_s": {"300 K": [0.0015, 0.015, 0.15, 1.4], "600 K": [0.00099, 0.0099, 0.098, 0.95], "900 K": [0.00075, 0.0075, 0.075, 0.73]}, "conductivity_over_relaxation_time_by_axis_1e18_per_ohm_m_s": {"best conducting": {"300 K": [0.0019, 0.019, 0.19, 1.8], "600 K": [0.0013, 0.013, 0.13, 1.2], "900 K": [0.00098, 0.0098, 0.098, 0.95]}, "second": {"300 K": [0.0015, 0.015, 0.15, 1.4], "600 K": [0.00092, 0.0092, 0.092, 0.87], "900 K": [0.00068, 0.0068, 0.068, 0.65]}, "third": {"300 K": [0.0011, 0.011, 0.11, 1.0], "600 K": [0.00076, 0.0076, 0.076, 0.74], "900 K": [0.00059, 0.0059, 0.059, 0.57]}}, "fermi_level_below_the_valence_band_top_eV": {"300 K": [-0.21, -0.15, -0.09, -0.02], "600 K": [-0.45, -0.33, -0.21, -0.09], "900 K": [-0.7, -0.52, -0.34, -0.16]}, "conductivity_mass_in_electron_masses": {"300 K": [19, 19, 19, 20], "600 K": [29, 29, 29, 30], "900 K": [37, 37, 38, 39]}, "seebeck_mass_in_electron_masses": {"300 K": [13, 13, 13, 12], "600 K": [8.6, 8.5, 8.5, 8.1], "900 K": [6.6, 6.5, 6.5, 6.3]}, "highest_power_factor_over_relaxation_time_1e10_W_per_m_K2_s": {"300 K": 7.4, "600 K": 6.5, "900 K": 5.7}, "doping_at_that_power_factor_per_cm3": {"300 K": 1e+21, "600 K": 1e+21, "900 K": 1e+21}, "seebeck_coefficient_at_that_power_factor_microvolt_per_K": {"300 K": 230, "600 K": 263, "900 K": 281}, "gap_of_these_bands_eV": 4.21}, "ground_state": {"method": "r²SCAN+rVV10", "program": "dft", "energy_above_hull_meV_per_atom": 115, "magnetic_order": "none"}, "notes_on_the_results": {"notes": ["The holes are so heavy that they may hop rather than move in bands, which the calculation assumes.", "The bands are r²SCAN's, corrected by a fit to HSE06's own levels at 38 k-points. Near the edges the fit misses a point that is left out of it by about 5 meV, on average.", "The bands have a gap of 4.21 eV, against a gap of 2.87 eV in r²SCAN with spin–orbit coupling.", "Within 0.3 eV of their top, the valence bands have maxima at a point near k = (0.43, 0.22, 0.1) (one valley), at the zone-boundary point k = (0.5, 0, −0.5) (one valley, 0.04 eV lower), at the zone-boundary point k = (0.5, 0.5, 0) (one valley, 0.05 eV lower), at Γ (one valley, 0.14 eV lower) and further off at other points. Here k is in the reciprocal axes of the conventional cell. Valleys with a barrier of under 15 meV between them count as one. Where two bands cross, the interpolation can make the crossing look like a valley.", "The sums count the calculated bands' states within 1.2 eV of the band edges, with BoltzTraP2's limit on the Fermi function's argument (fd._FD_XMAX) set to 60. For the second set, our script finds the mean squared velocity at each energy in bins of 0.005 meV, on up to eight randomly shifted k-meshes.", "BoltzTraP2 interpolated the bands from 490 k-points that symmetry leaves distinct, and misses further points near the edges by about 2 meV. The crystal's lattice planes lie up to 8.8 Å apart, so each k-point near a band edge was put on a line of 16 across the zone, at right angles to those planes. As a check, the sums were repeated with lines of half as many, and with a Fourier series that is smoother from one line to the next, each time with other random shifts. That changes the given tables of Seebeck coefficients and conductivities by 3% or less, with a coefficient's size taken as at least 86 μV/K and at most 500.", "The highest power factor is sought among the dopings of 10¹⁷ to 10²¹ per cm³ that give the coefficient the carriers' own sign, and leave the Fermi level within 0.5 eV of the gap. At 300, 600 and 900 K it is still rising at one of those limits.", "The remaining notes are on the crystal's structure and ground state.", "Started from a learned potential's guess instead, DFT relaxes the crystal into another form, with space group P2_1/c and 13.88 Å³ per atom, which is 10 meV per atom lower, and which the energy above the hull doesn't count."]}, "run_times": {"this_property": ["r²SCAN single point (20 atoms, 36 k-points): 11 s on 4 vCPUs (AMD EPYC).", "r²SCAN single point (20 atoms, 168 k-points): 12 s on 16 vCPUs (AMD EPYC).", "r²SCAN single point with band energies, 2 runs (20 atoms, 36 k-points): 7 s (bands at 45 k-points) and 11 s (bands at 104 k-points) on 16 vCPUs (AMD EPYC).", "r²SCAN single point with band energies (20 atoms, 36 k-points, bands at 30 k-points): 13 s on 4 vCPUs (AMD EPYC).", "r²SCAN+SOC single point with band energies, 9 runs (20 atoms, 36 k-points): from 15 s (bands at 8 k-points) to 53 s (bands at 87 k-points) on 16 vCPUs, summing to 4.8 min.", "Gaussian-process model of a hybrid's correction to the bands, 3 runs: 1 to 2 s each on 4 vCPUs (AMD EPYC), summing to 4 s.", "HSE06+SOC single point with band energies, 3 runs (20 atoms, 18 k-points, light settings): from 2.1 min (bands at 9 k-points) to 3.0 min (bands at 12 k-points) on 16 vCPUs (AMD EPYC), summing to 7.2 min.", "BoltzTraP2, band interpolation and Boltzmann transport, 3 runs (20 atoms, 20 bands): from 20 s (250 irreducible k-points) to 37 s (490 irreducible k-points) on 4 vCPUs (AMD EPYC), summing to 93 s.", "BoltzTraP2, band interpolation and search for valleys (20 atoms, 20 bands, 62 irreducible k-points): 2 s on 4 vCPUs (AMD EPYC).", "Together these used 3.5 vCPU-hours."]}}